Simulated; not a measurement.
{"formula": "ScFeGe", "space_group": "Pnma", "property": "orbital make-up of the electronic states", "method": {"name": "r²SCAN, with Löwdin's projections of the states", "program": "our DFT code", "known_error": "In our tests on 61 crystals, our DFT code and VASP agreed within 0.05 eV on a centre and 1 point on a share nine times in ten, but another choice of orbitals often changes a share by 10 to 60% of itself, and typically moves a centre by 0.1 eV, or by 0.3 for an early metal's d and 0.7 for a metal's p."}, "notes": ["Our DFT code projects the states on free atoms' orbitals, made orthogonal by Löwdin's method, and our own script averages over energy, so counts and shares are approximate.", "A shell's centre is the mean energy of the middle 80% of its filled states, over all its element's atoms, and its marks are the means around their 10% and 90% points. Its count includes its share of the bonds, so a formally empty shell has one too.", "Energies are from the Fermi level, and states are counted down to −12 eV, or −17 for Sc 3d, Ge 4s and Ge 4p. A shell may have gaps between its marks, so its centre is a mean and needn't be a level. Weight in a distant band can pull a mark far out, and the centre too.", "Densities of states are of both spins, and are converged to about 5%, except beside narrow peaks and in dips. Those at the Fermi level are averaged over about 0.1 eV, so beside a steep edge they take in its tail.", "The rest of the states lies in shells that aren't named, such as most elements' outer s, or in no orbital, as between the atoms. Most metals' empty p shells aren't projected on, so their neighbours' counts and shares take in part of that weight.", "The d shell of Sc is wide enough to take in part of the neighbours' states, so its weight in the filled states and at the Fermi level can be too high.", "The remaining notes are on the crystal's structure and ground state.", "r²SCAN puts the magnetic metals Cr, Fe and Co too low in energy beside many of their compounds, so one that has been made can seem unstable, most of all where that element is among its competing phases.", "r²SCAN can give a metal moments that are too large, or that the real one lacks, and can choose the wrong order."], "values": {"filled_shells": {"Sc 3d": {"electrons_per_atom": 1.9, "centre_eV": -1.91, "lower_mark_eV": -6.1, "upper_mark_eV": -0.3}, "Fe 3d": {"electrons_per_atom": 6.7, "centre_eV": -2.62, "lower_mark_eV": -4.2, "upper_mark_eV": -0.7}, "Ge 4s": {"electrons_per_atom": 1.4, "centre_eV": -9.1, "lower_mark_eV": -10.0, "upper_mark_eV": -5.9}, "Ge 4p": {"electrons_per_atom": 3.5, "centre_eV": -2.92, "lower_mark_eV": -5.0, "upper_mark_eV": -0.9}}, "states_at_the_fermi_level_per_eV_per_atom": 0.63, "mean_states_per_eV_per_atom_in_ranges_from_the_fermi_level": {"−1.5 to 0 eV": 0.77, "−0.3 to 0 eV": 0.65, "0 to 0.3 eV": 0.57, "0 to 1.5 eV": 0.67}, "shares_at_the_fermi_level_percent": {"Fe 3d": 48, "Sc 3d": 33, "Ge 4p": 12, "Ge 4s": 1, "the rest": 6}, "states_at_the_fermi_level_per_eV_per_atom_of_its_element": {"Sc 3d": 0.63, "Fe 3d": 0.9, "Ge 4s": 0.01, "Ge 4p": 0.23}}, "structure": {"cell": {"a": 6.717, "b": 3.745, "c": 7.774}, "sites": [["Sc", "4c", 0.043, 0.25, 0.1769], ["Fe", "4c", 0.1211, 0.25, 0.5515], ["Ge", "4c", 0.2528, 0.25, 0.8687]], "relaxed_in": "r²SCAN", "starting_structure": "a calculated one from the Open Quantum Materials Database"}, "ground_state": {"method": "r²SCAN", "program": "our DFT code", "energy_above_hull_meV_per_atom": 12, "magnetic_order": "antiferromagnetic"}, "notes_on_the_results": {"notes": ["Within 1.5 eV of the Fermi level the density of states, per eV and atom and averaged over about 0.1 eV, is highest (1.05) at −0.95 eV. Within 1.5 eV of the Fermi level it is lowest (0.38) at +0.45 eV."]}, "run_times": {"this_property": ["Our DFT code, r²SCAN single point with density of states (12 atoms, 300 k-points, 1,620-point k-mesh for the density of states, spin-polarised): 2.9 min on 16 vCPUs (Intel Xeon)."]}}